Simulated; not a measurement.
{"formula": "LaY4Te5", "space_group": "Immm", "property": "orbital make-up of the electronic states", "method": {"name": "r²SCAN+rVV10, with Löwdin's projections of the states", "program": "our DFT code", "known_error": "In our tests on 61 crystals, our DFT code and VASP agreed within 0.05 eV on a centre and 1 point on a share nine times in ten, but another choice of orbitals often changes a share by 10 to 60% of itself, and typically moves a centre by 0.1 eV, or by 0.3 for an early metal's d and 0.7 for a metal's p."}, "notes": ["Our DFT code projects the states on free atoms' orbitals, made orthogonal by Löwdin's method, and our own script averages over energy, so counts and shares are approximate.", "A shell's centre is the mean energy of the middle 80% of its filled states, over all its element's atoms, and its marks are the means around their 10% and 90% points. Its count includes its share of the bonds, so a formally empty shell has one too.", "Energies are from the Fermi level, and states are counted down to −12 eV, or −17 for La 5d, Y 4d, Te 5s and Te 5p. A shell may have gaps between its marks, so its centre is a mean and needn't be a level. Weight in a distant band can pull a mark far out, and the centre too.", "Densities of states are of both spins, and are converged to about 5%, except beside narrow peaks and in dips. Those at the Fermi level are averaged over about 0.1 eV, so beside a steep edge they take in its tail.", "The rest of the states lies in shells that aren't named, such as most elements' outer s, or in no orbital, as between the atoms. Most metals' empty p shells aren't projected on, so their neighbours' counts and shares take in part of that weight.", "The d shells of La and Y are wide enough to take in part of the neighbours' states, so their weight in the filled states and at the Fermi level can be too high.", "The f shell of La is empty in the free atom, so its count is mixed in from other states, and its weight in the filled states and at the Fermi level depends much on the projection.", "These states are calculated without spin–orbit coupling, which would split Te 5p."], "structure": {"cell": {"a": 4.354, "b": 6.214, "c": 22.087}, "sites": [["La", "2a", 0, 0, 0], ["Y", "4i", 0, 0, 0.2037], ["Y", "4i", 0, 0, 0.402], ["Te", "2d", 0.5, 0, 0.5], ["Te", "4j", 0.5, 0, 0.1069], ["Te", "4j", 0.5, 0, 0.3023]], "relaxed_in": "r²SCAN+rVV10", "starting_structure": "a calculated one from the Alexandria database"}, "values": {"filled_shells": {"La 5d": {"electrons_per_atom": 2.4, "centre_eV": null, "lower_mark_eV": null, "upper_mark_eV": -0.3}, "La 4f": {"electrons_per_atom": 0.2, "centre_eV": -1.96, "lower_mark_eV": -4.6, "upper_mark_eV": -0.1}, "Y 4d": {"electrons_per_atom": 2.2, "centre_eV": null, "lower_mark_eV": null, "upper_mark_eV": -0.3}, "Te 5s": {"electrons_per_atom": 1.6, "centre_eV": -12.83, "lower_mark_eV": -13.2, "upper_mark_eV": -12.6}, "Te 5p": {"electrons_per_atom": 4.5, "centre_eV": -4.55, "lower_mark_eV": -5.8, "upper_mark_eV": -3.6}}, "states_at_the_fermi_level_per_eV_per_atom": 0.59, "mean_states_per_eV_per_atom_in_ranges_from_the_fermi_level": {"−1.5 to 0 eV": 0.32, "−0.3 to 0 eV": 0.55, "0 to 0.3 eV": 0.65, "0 to 1.5 eV": 1.13}, "shares_at_the_fermi_level_percent": {"Y 4d": 65, "La 5d": 15, "Te 5p": 7, "La 4f": 4, "Te 5s": 1, "the rest": 8}, "states_at_the_fermi_level_per_eV_per_atom_of_its_element": {"La 5d": 0.9, "La 4f": 0.25, "Y 4d": 0.96, "Te 5s": 0.009, "Te 5p": 0.082}}, "ground_state": {"method": "r²SCAN+rVV10", "program": "our DFT code", "energy_above_hull_meV_per_atom": 35, "magnetic_order": "none"}, "notes_on_the_results": {"notes": ["Part of La 5d lies far down, among the s bands, which pull its lower mark down to −9.2 eV, and can pull its centre too, which comes out at −3.23 eV, so neither is given as a value.", "Part of Y 4d lies far down, among the s bands, which pull its lower mark down to −9.1 eV, and can pull its centre too, which comes out at −3.29 eV, so neither is given as a value.", "Within 1.5 eV of the Fermi level the density of states, per eV and atom and averaged over about 0.1 eV, is highest (2.45) at the upper end of that range. Within 1.5 eV of the Fermi level it is lowest (0.11) at the lower end of that range."]}, "run_times": {"this_property": ["Our DFT code, r²SCAN+rVV10 single point with density of states (10 atoms, 8×8×8 k-mesh, 15×15×15 k-mesh for the density of states): 85 s on 16 vCPUs (AMD EPYC)."]}}